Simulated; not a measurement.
{"formula": "InAs", "space_group": "F-43m", "property": "a structure, formation energy and energy above competing phases from up to four learned potentials", "method": {"name": "a look by learned potentials, starting from the crystal as relaxed in r²SCAN+rVV10", "program": "UPET 0.3.1; MACE 0.3.16; ASE 3.30", "run_in": "the learned potential PET-MAD", "as_run": ["Learned potentials relaxed the crystal again, with its symmetry kept, so the structure and all values here come from their relaxations and not from DFT's. They give no moments and no gap. This is PET-MAD's structure."], "in_general": "Up to four learned potentials, and not DFT, relax the crystal, its elements and its likeliest competing phases: PET-MAD 1.6 and PET-OMATPES, which learned r²SCAN, and PET-OMat and MACE-MPA-0, which learned PBE. The first that suits it gives the values. None has dispersion or tells magnetic orders apart. For nine in ten dense, nonmagnetic crystals, volume was within 1% of r²SCAN's, and energy above competing phases within 25 meV per atom. ASE relaxes each structure, and our own scripts compare their energies. A gas is taken as a solid, with a fixed correction to r²SCAN's gas in the potentials that learned that functional."}, "notes": ["potential | learned from | space group | volume (Å³ per atom) | formation energy (eV per atom) | height above the lowest mixture (meV per atom) | height above the formula's lowest other listed structure (meV per atom)", "Fixed settings of the potentials' relaxations of a crystal and its competing phases, unless a run says otherwise: BFGS moves the atoms and the cell together, in steps of up to 0.15 Å, until the forces are under 0.003 eV/Å or ten energies in a row lie within 0.04 meV per atom. It stops after 300 steps, or fewer in a cell of over 20 atoms, and has then settled only if its energy moved by under 2 meV per atom in the last fifth of those steps."], "structure": {"cell": {"a": 6.083}, "sites": [["In", "4a", 0, 0, 0], ["As", "4c", 0.25, 0.25, 0.25]], "relaxed_in": "r²SCAN+rVV10", "starting_structure": "a measured one from the Crystallography Open Database"}, "values": {"volume_in_a_learned_potential_at_its_own_relaxed_structure_in_Å³_per_atom": 28.4, "formation_energy_in_a_learned_potential_at_its_own_relaxed_structures_in_eV_per_atom": -0.377, "energy_above_competing_phases_in_a_learned_potential_at_its_own_relaxed_structures_in_meV_per_atom": -290}, "notes_on_the_results": {"notes": ["Learned potentials relaxed the crystal again, with its symmetry kept, so the structure and all values here come from their relaxations and not from DFT's. They give no moments and no gap. This is PET-MAD's structure.", "Relaxed InAs: space group F-43m, 2 atoms in the primitive cell, 28.40 Å³ per atom, 5.55 g/cm³", "{\"group\": \"F-43m\", \"cell\": {\"a\": 6.102}, \"sites\": [[\"In\", \"4a\", 0, 0, 0], [\"As\", \"4c\", 0.25, 0.25, 0.25]]}", "Neighbours: In has 4 As at 2.64 Å [InAs₄ tetrahedron]. As has 4 In at 2.64 Å.", "PET-MAD | r²SCAN | F-43m | 28.40 | −0.377 | −290 | −4", "PET-OMATPES | r²SCAN | F-43m | 28.53 | −0.390 | −306 | −2", "PET-OMat | PBE | F-43m | 29.68 | −0.234 | −201 | −3", "MACE-MPA-0 | PBE | F-43m | 29.72 | −0.246 | −220 | 9", "Each potential's energies are on its own scale. It relaxed the elements too, and the listed phases that were likeliest to compete: one compound of another formula and one other structure of this formula. In PET-MAD the energy above these competing phases is −290 meV per atom, which is the height above the mixture. The crystal lies within 5 meV per atom of the lowest other listed structure in that potential, which counts as a tie.", "In PET-MAD, PET-OMATPES and PET-OMat, the lowest mixture is 67% InAs₃ (structure by analogy, space group R-3m) and 33% elemental In (space group I4/mmm), by atoms. In MACE-MPA-0, it is 67% InAs₃ (structure by analogy, space group R-3m) and 33% elemental In (space group Fm-3m, relaxed from I4/mmm), by atoms. In each potential, the formula's lowest other listed structure is InAs (from the Materials Project, space group P6_3mc).", "Relaxing the crystal took 2 steps in PET-MAD, 2 steps in PET-OMATPES (from PET-MAD's result), 3 steps in PET-OMat and 3 steps in MACE-MPA-0."]}, "run_times": {"this_calculation": ["The learned potentials MACE-MPA-0, PET-MAD, PET-OMat and PET-OMATPES, relaxation in each, 7 runs: from 16 s to 41 s (both of those: 2 atoms) on 4 vCPUs (AMD EPYC), summing to 3.3 min."]}}